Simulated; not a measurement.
{"formula": "KCrH4", "space_group": "P-1", "property": "magnetic ground state among collinear orders", "method": {"name": "r²SCAN", "program": "dft", "known_error": "On insulators without a U in our tests, it told rightly whether a magnet has a net moment or is an antiferromagnet in 124 of 135, missed measured ordered moments by 0.4 μB on average, and gave an order to 9 of 22 that really have none. Its competing phases and elements may have used any of our builds. Put on one zero, their energies agreed within 0.13 meV per atom in nine of ten, but about one magnetic run in fifty ended in another state."}, "notes": ["The moments are spins alone, and a site's is that within a sphere whose radius is about 0.4 of its atom's shortest bond.", "A label such as H2 counts that element's sites, in the structure's order."], "caution": "Some of these results are doubtful; see the notes after them.", "structure": {"cell": {"a": 4.642, "b": 6.044, "c": 6.322, "alpha": 111.59, "beta": 100.15, "gamma": 101.32}, "sites": [["K", "2i", 0.1572, 0.1776, 0.3621], ["Cr", "2i", 0.2961, 0.5865, 0.0931], ["H", "2i", 0.0047, 0.2979, 0.9789], ["H", "2i", 0.245, 0.6408, 0.3612], ["H", "2i", 0.4155, 0.5369, 0.8294], ["H", "2i", 0.4694, 0.1253, 0.7762]], "relaxed_in": "r²SCAN", "starting_structure": "a calculated one from the Alexandria database"}, "values": {"magnetic_order": "antiferromagnetic", "kind_of_order_is_decided_in_this_method": true, "net_moment_μB_per_formula_unit": 0.0, "site_moments_μB": {"Cr": [1.97, -1.97], "H2": [0.03, -0.03], "H4": [0.03, -0.03]}, "list_of_orders": [{"order": "spins opposed in all of the Cr–Cr pairs at 2.59 Å, all at 2.62 Å, all at 5.38 Å and all at 5.60 Å", "energy_meV_per_magnetic_atom": -351}, {"order": "the ground state's order (spins opposed in all of the Cr–Cr pairs at 2.59 Å, all at 2.62 Å, all at 5.38 Å and none at 5.60 Å)", "energy_meV_per_magnetic_atom": -351}, {"order": "spins opposed in all of the Cr–Cr pairs at 2.59 Å, all at 2.62 Å, none at 5.38 Å and none at 5.60 Å", "energy_meV_per_magnetic_atom": -350}, {"order": "spins opposed in all of the Cr–Cr pairs at 2.59 Å, all at 2.62 Å, none at 5.38 Å and all at 5.60 Å", "energy_meV_per_magnetic_atom": -350}, {"order": "parallel spins", "energy_meV_per_magnetic_atom": 0}]}, "ground_state": {"method": "r²SCAN", "program": "dft", "energy_above_hull_meV_per_atom": 9}, "notes_on_the_results": {"notes": ["By their coarse meshes of k-points, the list's energies can be several meV off.", "The crystal's relaxation began in space group C2/m with 12 atoms in the primitive cell, and didn't keep that symmetry.", "Spins are opposed in all of the Cr–Cr pairs at 2.59 Å and in all at 2.62 Å. The spins form (011) layers 1.2 to 2.1 Å apart, two up and two down.", "This is the lowest state found from 40 collinear starts. The list's distances and energies, per Cr, are from rougher runs with fewer k-points, on one structure close to the final one. With the two compared states relaxed and with the full k-points, this state lies 537 meV per Cr below parallel spins. The order that is lowest in the list has no final run to set against this one, so the pattern of the opposed spins is in doubt. The comparison of the orders leaves out another run of the search, which is ferromagnetic, with a net 3.0 μB per formula unit, and lies 351 meV per Cr above this state, though it has 21% of this state's k-points and isn't relaxed (with forces of up to 1.03 eV/Å). In the list, the lowest state with parallel spins has a net 3.0 μB per formula unit, and the compared run has 2.0. The list leaves out further states, from −185 up.", "A start with parallel spins that is relaxed from this order's structure ends 263 meV per Cr above it. So the larger difference holds a change of structure, and isn't only a coupling of the spins.", "Without a U, the gap in r²SCAN of a compound with moments on an open d shell can be several times too narrow."]}}